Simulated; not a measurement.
{"material": "amorphous La₀.₈Al₀.₂O₁.₂₉N₀.₁₄ on Si₃Ge", "family": "amorphous insulators on silicon, germanium and other cubic channels", "design": {"channel": "Si3Ge", "host": "La", "guest": "Al", "share": 0.2, "nitrogen": 0.1}, "what": "band alignment of amorphous La₀.₈Al₀.₂O₁.₂₉N₀.₁₄ and Si₃Ge(001), as the mean of 10 stacks", "method": "A stack is periodic, with two abrupt interfaces on Si₃Ge(001), and has no native oxide, interlayer, hydrogen or fixed charge. The insulator has just enough extra anions to take the electrons of the faces' cut bonds. The channel is an unstrained, ordered cell of eight atoms, and not a random alloy. The insulator was melted and quenched between the faces by the learned potential PET-MAD, with every mass set to 25 u, under restraints that keep the channel whole, its back bonds free of anions, the anions apart and the film unpolarised. Then r²SCAN relaxed it for up to about eight steps at one k-point, with the channel's inner planes held, and lined up the two sides by the potentials at their atoms. The insulator's edges are medians over 6 cells of the glass alone, which PET-MAD quenched and r²SCAN relaxed. They are from PBE0 with 1/ε∞ of exact exchange, in one snapshot of PET-MAD's zero-point and 300 K vibrations. The channel's edges are HSE06's at r²SCAN's lattice, with the valence edge raised as spin–orbit coupling raises r²SCAN's. The code is our DFT code, but for the channel's lattice and spin–orbit shift and the glass's ε∞, which are VASP's. The optical permittivity is from r²SCAN in VASP.", "check_against_measurements": {"summary": "This method failed its check, against internal photoemission from one group on 12 channels and photoemission from seven groups on silicon. Between channels, a change in the insulator's conduction edge over the channel's valence edge was 0.68 eV off (root mean square), where 0.5 was allowed and predicting no change gives 0.70. A change of insulator was 0.69 eV off for electrons, against 0.64, and 0.87 for holes, against 0.92. Without silica, both were about twice as far off as predicting no change. Against internal photoemission, the conduction edges of insulators other than silica lay 0.5 eV too low on silicon, on average, and 0.5 eV too high on germanium. Barriers for holes were 0.7 eV too high on average, and Al₂O₃'s and HfO₂'s on silicon 0.9 to 2.3 eV too high. Nine of the alloy channels weren't compared, SiGe among them. The channel's gap, which the barrier for electrons subtracts, is unchecked, as are the density, the permittivity and the bonds.", "properties": {}}, "caveats": ["The potential feels no long-range field, and it sets where the ions near the interface end up, and so the interface's dipole. Melting eight pairs again in r²SCAN moved their mean barriers by up to 0.7 eV, and the standard errors leave that out.", "A stack has a gap if r²SCAN gives it over 0.3 eV at its one k-point. The others are averaged in, and the mean is unsound if they are the majority.", "By our own rule, a cell is partly crystallised if its cations' strongest Bragg peak is over half a perfect crystal's. Glassy ones have 0.15 to 0.4 of it, and some lie between.", "The hybrid's gaps of these glasses can miss those of real films by about 2 eV either way. Silica's is 9.9 eV against a measured 8.9 (Afanas'ev and Stesmans, 2000)."], "against_photoemission": "This very pair wasn't compared. In the check's AlLaO₃ on Si, the insulator's conduction edge over the channel's valence edge is within 0.1 eV of one group's measured value, and the barrier for holes is 0.36 eV above what follows from that group's gap of the insulator. Nitrogen moves the valence edge, and this design may miss by another amount.", "percent_of_stacks_with_a_gap": 80.0, "channel_gap_ev": 0.915, "values": {"electron_barrier_ev": 1.719, "hole_barrier_ev": 1.539, "insulator_gap_ev": 4.173, "density_g_cm3": 5.644, "optical_permittivity": 4.203}, "standard_errors_of_sampling": {"electron_barrier_ev": 0.125, "hole_barrier_ev": 0.135, "insulator_gap_ev": 0.171, "density_g_cm3": 0.04, "optical_permittivity": 0.048}, "standard_deviation_between_stacks_ev": 0.251, "with_the_glass_edges_from": {"r2scan": {"electron_barrier_ev": 1.164, "hole_barrier_ev": 0.773}, "hse06": {"electron_barrier_ev": 1.464, "hole_barrier_ev": 1.292}, "dielectric_dependent_pbe0_at_rest": {"electron_barrier_ev": 1.788, "hole_barrier_ev": 1.613}}, "partly_crystallised_but_counted_with_the_rest": {"stacks": "0 of 10", "cells_of_the_glass": "0 of 6"}, "definitions": "The barrier for holes is the channel's valence edge less the insulator's, and that for electrons is the insulator's conduction edge less the channel's. By our own rule, the glass's valence edge passes over one filled level for every 20 anions, which in oxides usually puts it 0.2 to 0.7 eV under the highest, and with nitrogen can put it further. Its conduction edge passes over up to as many empty levels that are spread over fewer than ten atoms.", "run_times": ["r²SCAN and HSE06 on the channel's crystal in our DFT code (8 atoms): 120 s on 16 vCPUs (Intel Xeon).", "melt, quench and vibrations of the glass with PET-MAD, 6 runs (97 atoms): 1,445 to 1,793 s each on 4 vCPUs (AMD EPYC).", "r²SCAN relaxation of the glass in our DFT code, 6 runs (97 atoms): 278 to 640 s each on 16 vCPUs (AMD EPYC, Intel Xeon).", "levels of the glass in our DFT code, once with HSE06 and twice with dielectric-dependent PBE0, 6 runs (97 atoms): 256 to 972 s each on 16 vCPUs (AMD EPYC, Intel Xeon).", "melt and quench of the insulator on the channel with PET-MAD, 10 runs (213 atoms): 917 to 1,190 s each on 16 vCPUs (AMD EPYC, Intel Xeon).", "r²SCAN relaxation of the stack in our DFT code, 10 runs (213 atoms): 337 to 644 s each on 16 vCPUs (Intel Xeon)."]}